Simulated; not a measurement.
{"formula": "YbS", "space_group": "Fm-3m", "property": "the optical frequencies, with the atoms that move in each", "method": {"name": "lattice dynamics at Γ, starting from the crystal as relaxed in vdW-DF2", "program": "VASP 6.6.1", "run_in": "vdW-DF2", "as_run": ["VASP calculated the vibrations at Γ from displacements in vdW-DF2, for the relaxed crystal."], "in_general": "The harmonic frequencies at the zone centre of the primitive cell are calculated in the ground state's own method and magnetic order, for a metal or an insulator. They leave out the longitudinal shift, anharmonicity and the rest of the zone, so they can't show that a crystal is stable. Against 15 or more crystals' measurements, r²SCAN's and HSE06's highest frequency was typically 2 or 3% off, more if soft. Our DFT code gives the force constants, or VASP the forces on displaced atoms, from which our own scripts take them. The scripts impose the crystal's symmetry and the acoustic sum rule, and find the modes."}, "notes": ["VASP calculated the vibrations at Γ from displacements in vdW-DF2, for the relaxed crystal."], "structure": {"cell": {"a": 5.748}, "sites": [["Yb", "4a", 0, 0, 0], ["S", "4b", 0.5, 0.5, 0.5]], "relaxed_in": "vdW-DF2", "starting_structure": "a measured one from the Crystallography Open Database"}, "values": {"lowest_optical_vibration_at_Γ_in_cm⁻¹": 185, "highest_vibration_at_Γ_without_the_longitudinal_shift_in_cm⁻¹": 185}, "notes_on_the_results": {"notes": ["Optical vibrations at Γ in cm⁻¹: 185 (×3). Its kinetic energy is 84% S and 16% Yb.", "Each element's frequency in cm⁻¹, if one of its atoms moved in every primitive cell, all in step, with the other atoms held, as a root mean square over sites and directions: Yb 73 and S 170. The root mean square of all the frequencies at Γ, with the three acoustic ones as zero, is 131 cm⁻¹."]}, "run_times": {"this_calculation": ["VASP, vdW-DF2 forces in one displaced cell for Γ phonons, 2 runs (2 atoms, 16×16×16 k-mesh): 95 to 98 s each on 16 vCPUs (AMD EPYC)."]}}